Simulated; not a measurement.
{"molecule": "Ru(CO)4(thf)", "what": "The cross section and rate for the ionisation of tetracarbonyl(tetrahydrofuran)ruthenium by electrons, with its polarisability, in the gas", "formula": "C8H8O5Ru", "ligands": {"CO": "carbonyl", "thf": "tetrahydrofuran"}, "about": "Each species is calculated as one molecule in vacuum, in its lowest form found. Molecules are chosen to fill series, and some have never been made.", "series": ["The ions of M(CO)4(thf), in the gas", "The ions of Ru(CO)4L (L neutral), in the gas"], "method": {"structure": "The lowest form found of the neutral, a singlet, from starts that the learned potential OrbMol-v2 proposed. It was relaxed in ωB97X-D3(BJ), in PySCF.", "cross_section": "The binary-encounter-Bethe (BEB) model of Kim and Rudd (Phys. Rev. A 50, 3954), a formula with no fitted constant, on the binding and kinetic energies of Hartree–Fock orbitals from PySCF 2.15.1. Those are in def2-TZVP. The level with the largest share (98%) of the orbital that ωB97X-D3(BJ)'s ion lacks is moved to ωB97M-V's vertical ionisation energy, as is any that lies above that, and the others keep Hartree–Fock's energies, which are often too deep. The rates depend strongly on those levels, so they're rougher than the peak. It's the total over all the ions that a collision gives, but leaves out excitation followed by autoionisation. Orbitals of like energies are listed together. Atoms beyond Ne have that basis uncontracted, and SBKJC core potentials, after Huo and Kim (Chem. Phys. Lett. 319, 576). Ionisation from those cores is left out.", "on_G₀W₀'s_levels": "The same sum, on ωB97X-D3(BJ)'s orbitals in that basis, with their binding energies from PySCF's G₀W₀ (density-fitted, by analytic continuation), and with no level moved. Each estimates a band of the photoelectron spectrum, without spin–orbit coupling, though beyond about 20 eV a real band often breaks up into satellites. Levels that DFT puts deeper than 40 eV only keep DFT's energies, and are marked so. A level's make-up is Löwdin's, in the free atoms' orbitals.", "dipole_and_polarisability": "ωB97M-V without its VV10 term, in PySCF, with all electrons in x2c-TZVPPall and diffuse functions. The polarisability is the electronic part alone, from the dipole in small static fields."}, "checks_against_measurements": ["On 1 measured peak cross section of a transition metal's compound, BEB on Hartree–Fock's levels is off by 0.30 Å² (2.0%), but that is too few to judge. BEB on G₀W₀'s levels is off by 9.7%.", "The rates, and the cross sections away from the peak, aren't checked.", "On 23 measured first photoelectron bands of transition metals' compounds (mostly closed shells), G₀W₀ is off by a mean of 0.25 eV (2.6%) and at most 0.7 eV, which passes the limit of 5% that was set beforehand. Their deeper levels aren't checked.", "On 16 measured polarisabilities (of hydrides, halides, three metallocenes and OsO4), ωB97M-V is off by a mean of 0.31 Å³ (3.6%), which passes the limit of 6% that was set beforehand, as do its trends. It had no case like this one, so this counts as unchecked."], "vertical_ionisation_energy_eV": {"ωB97M-V": 7.51, "PBE0-D3(BJ)": 7.63, "r²SCAN-D4": 7.7, "B2GP-PLYP-D3(BJ)": 7.87}, "Hartree–Fock_orbitals_[binding_eV,kinetic_eV,electrons]": [[8.3, 51.3, 2, "moved to the ionisation energy"], [8.5, 52.3, 2], [11.1, 64.1, 4], [12.9, 49.5, 2], [13.8, 30.4, 2], [14.0, 38.4, 2], [14.5, 35.7, 2], [15.0, 48.0, 2], [16.3, 40.8, 2], [16.6, 52.3, 10], [17.0, 35.6, 2], [17.0, 51.8, 4], [17.4, 49.8, 8], [17.6, 42.9, 2], [17.9, 47.6, 2], [19.8, 35.5, 4], [21.4, 69.2, 6], [21.9, 62.4, 2], [23.1, 39.2, 4], [28.1, 39.9, 2], [29.8, 40.5, 2], [38.8, 66.4, 2], [40.5, 77.3, 8], [60.2, 59.6, 6], [87.6, 37.2, 2], [308.2, 436.1, 16], [561.4, 794.4, 10]], "BEB_cross_section_Å²": {"8 eV": 0.0887, "10 eV": 0.686, "12 eV": 1.44, "15 eV": 2.89, "20 eV": 6.93, "30 eV": 15.1, "50 eV": 23.0, "70 eV": 25.5, "100 eV": 25.8, "200 eV": 21.8, "500 eV": 13.4, "1000 eV": 8.29}, "its_peak": {"eV": 88, "Å²": 26.0}, "BEB_rate_coefficient_for_Maxwellian_electrons_m³_per_s": {"kT = 2 eV": {"value": 8.2e-16, "with_the_methods'_highest_and_lowest_ionisation_energies": [7.2e-16, 8.2e-16]}, "kT = 3 eV": {"value": 5e-15, "with_the_methods'_highest_and_lowest_ionisation_energies": [4.6e-15, 5e-15]}, "kT = 5 eV": {"value": 2.9e-14, "with_the_methods'_highest_and_lowest_ionisation_energies": [2.8e-14, 2.9e-14]}, "kT = 10 eV": {"value": 1.5e-13, "with_the_methods'_highest_and_lowest_ionisation_energies": [1.5e-13, 1.5e-13]}}, "on_G₀W₀'s_levels": {"G₀W₀_levels_[binding_eV,kinetic_eV,electrons,make-up]": [[7.6, 54.4, 4, "47% Ru 4d, 20% C 2p"], [9.3, 64.1, 4, "70% Ru 4d, 24% O 2p"], [11.4, 53.4, 2, "49% O 2p, 21% H 1s"], [13.0, 42.2, 2, "71% C 2p"], [13.1, 30.7, 2, "52% C 2p, 46% H 1s"], [13.5, 36.9, 2, "73% C 2p, 21% H 1s"], [13.6, 48.8, 2, "42% C 2p, 38% O 2p"], [14.5, 53.1, 4, "38% O 2p, 27% C 2p"], [14.9, 46.7, 2, "42% O 2p, 36% C 2p"], [15.2, 52.3, 12, "54% O 2p, 30% C 2p"], [15.4, 44.2, 4, "41% C 2p, 34% O 2p"], [15.6, 49.8, 6, "46% O 2p, 35% C 2p"], [16.0, 43.5, 2, "40% C 2p, 36% O 2p"], [17.9, 36.4, 4, "46% C 2p, 26% O 2p"], [18.3, 68.0, 6, "48% O 2p, 21% C 2s"], [18.7, 57.8, 2, "34% O 2p, 27% C 2s"], [20.7, 39.2, 2, "31% C 2p, 29% C 2s"], [20.7, 41.6, 2, "32% C 2s, 28% C 2p"], [24.8, 41.4, 2, "52% C 2s, 21% H 1s"], [25.9, 42.0, 2, "53% C 2s"], [32.9, 66.2, 2, "58% O 2s"], [34.1, 78.4, 8, "58% O 2s"], [53.4, 60.0, 6, "97% Ru 4p", "DFT's"], [76.8, 37.5, 2, "93% Ru 4s", "DFT's"], [281.9, 435.5, 16, "99% C 1s", "DFT's"], [524.7, 793.7, 10, "100% O 1s", "DFT's"]], "BEB_cross_section_Å²": {"8 eV": 0.135, "10 eV": 0.983, "12 eV": 2.09, "15 eV": 4.1, "20 eV": 10.0, "30 eV": 19.6, "50 eV": 28.1, "70 eV": 30.6, "100 eV": 30.6, "200 eV": 25.3, "500 eV": 15.4, "1000 eV": 9.48}, "its_peak": {"eV": 84, "Å²": 30.9}, "BEB_rate_coefficient_for_Maxwellian_electrons_m³_per_s": {"kT = 2 eV": 1.2e-15, "kT = 3 eV": 7.2e-15, "kT = 5 eV": 4e-14, "kT = 10 eV": 2e-13}, "agreement": "Its first level, at 7.54 eV, is within 1% of ωB97M-V's vertical ionisation energy without its spin–orbit shift. Its peak is 19% above that on Hartree–Fock's levels, and its rate at kT = 3 eV is 44% above theirs."}, "in_ωB97M-V": {"dipole_moment_D": 5.88, "mean_polarisability_Å³": 22.0}, "atoms_in_ωB97X-D3(BJ)_Å": "Ru 0.000 0.000 0.000; C 0.300 0.382 -1.884; O 0.477 0.608 -2.995; C -0.373 1.419 1.286; O -0.561 2.251 2.051; C 1.823 0.121 0.343; O 2.947 0.198 0.547; C -0.042 -1.832 0.668; O -0.030 -2.905 1.069; C -4.120 -0.852 -1.456; C -3.991 0.653 -1.713; C -2.909 1.080 -0.723; O -2.145 -0.121 -0.446; C -2.678 -1.243 -1.179; H -4.547 -1.402 -2.306; H -4.744 -1.046 -0.569; H -4.930 1.203 -1.561; H -3.655 0.834 -2.746; H -2.223 1.842 -1.118; H -3.319 1.431 0.237; H -2.557 -2.136 -0.551; H -2.095 -1.374 -2.107", "run_times": ["ωB97X-D3(BJ) relaxations of a neutral species, with its vibrations, and its single points in four functionals and with spin–orbit coupling, and its ions at that structure, its Hartree–Fock orbitals and its dipole in small fields, in PySCF (22 atoms): 1,984 s on 16 vCPUs (AMD EPYC).", "ωB97X-D3(BJ) single points of a neutral and its cation, with the neutral's Hartree–Fock orbitals and G0W0 levels, in PySCF (22 atoms): 623 s on 16 vCPUs (Intel Xeon)."]}